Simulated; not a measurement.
{"material": "Nb3Al", "structure_type": "A15", "space_group": "Pm-3n (223)", "method": "Plane-wave PAW DFT, on a perfect, fully ordered crystal. r²SCAN, PBEsol and RPBE each relaxed it at 0 K within its space group, and searched its primitive cell for a lower electronic or magnetic state. Each keeps its own lattice. The main method is r²SCAN, whose lattice and moments any further method takes, with no such search. Spin–orbit coupling is left out unless it's named. The linearised Boltzmann equation was solved with harmonic phonons and their couplings from density-functional perturbation theory. It leaves out thermal expansion, anharmonicity, defects, and scattering by other electrons or by spins. A mean resistivity is that of the mean conductivity. A mean free path is the Fermi surface's ρλ over the resistivity, unless it's weighted by the current.", "lab_check": "This method missed its lab check. At room temperature the main method differed from the measured phonon-limited resistivities of 10 compounds by a factor of 1.6 on average (7 too low). Studies of one compound can differ by 70%. It differed from 16 less certain values, most of which include defects' resistance, by a factor of 1.9 on average (15 too low).", "conventional_cell_by_method": {"r²SCAN": {"a_A": 5.1843}, "PBEsol": {"a_A": 5.144}, "RPBE": {"a_A": 5.2273}}, "primitive_cell_in_r²SCAN": {"vectors_A": [[5.1843, 0.0, 0.0], [0.0, 5.1843, 0.0], [0.0, 0.0, 5.1843]], "fractional_sites": [["Al", 0.0, 0.0, 0.0], ["Al", 0.5, 0.5, 0.5], ["Nb", 0.25, 0.0, 0.5], ["Nb", 0.75, 0.0, 0.5], ["Nb", 0.0, 0.5, 0.25], ["Nb", 0.0, 0.5, 0.75], ["Nb", 0.5, 0.75, 0.0], ["Nb", 0.5, 0.25, 0.0]]}, "doubts": ["Some of these results are doubtful; see the notes after them."], "no_result_at_295_K": {"r²SCAN": "Its harmonic phonons have imaginary modes, of up to 17i meV, beside which the resistivity has no converged value. With any such modes left out, the bulk's mean came to 317 µΩ cm at 295 K, which may be far off.", "PBEsol": "Its harmonic phonons have imaginary modes, of up to 14i meV, beside which the resistivity has no converged value. With any such modes left out, the bulk's mean came to 245 µΩ cm at 295 K, which may be far off.", "RPBE": "Its harmonic phonons have imaginary modes, of up to 14i meV, beside which the resistivity has no converged value. With any such modes left out, the bulk's mean came to 274 µΩ cm at 295 K, which may be far off.", "r²SCAN with spin–orbit coupling": "Its harmonic phonons have imaginary modes, of up to 16i meV, beside which the resistivity has no converged value. With any such modes left out, the bulk's mean came to 347 µΩ cm at 295 K, which may be far off."}, "no_result_at_373_K": {"r²SCAN": "Its harmonic phonons have imaginary modes, of up to 15i meV, beside which the resistivity has no converged value. With any such modes left out, the bulk's mean came to 401 µΩ cm at 373 K, which may be far off.", "PBEsol": "Its harmonic phonons have imaginary modes, of up to 13i meV, beside which the resistivity has no converged value. With any such modes left out, the bulk's mean came to 320 µΩ cm at 373 K, which may be far off.", "RPBE": "Its harmonic phonons have imaginary modes, of up to 13i meV, beside which the resistivity has no converged value. With any such modes left out, the bulk's mean came to 340 µΩ cm at 373 K, which may be far off.", "r²SCAN with spin–orbit coupling": "Its harmonic phonons have imaginary modes, of up to 14i meV, beside which the resistivity has no converged value. With any such modes left out, the bulk's mean came to 428 µΩ cm at 373 K, which may be far off."}, "no_result_at_673_K": {"r²SCAN": "Its harmonic phonons have imaginary modes, of up to 11i meV, beside which the resistivity has no converged value. With any such modes left out, the bulk's mean came to 613 µΩ cm at 673 K, which may be far off.", "PBEsol": "Its harmonic phonons have imaginary modes, of up to 10i meV, beside which the resistivity has no converged value. With any such modes left out, the bulk's mean came to 523 µΩ cm at 673 K, which may be far off.", "RPBE": "Its harmonic phonons have imaginary modes, of up to 10i meV, beside which the resistivity has no converged value. With any such modes left out, the bulk's mean came to 578 µΩ cm at 673 K, which may be far off.", "r²SCAN with spin–orbit coupling": "Its harmonic phonons have imaginary modes, of up to 11i meV, beside which the resistivity has no converged value. With any such modes left out, the bulk's mean came to 631 µΩ cm at 673 K, which may be far off."}, "notes_on_the_results": {"doubts": ["In r²SCAN, PBEsol, RPBE and r²SCAN with spin–orbit coupling the program warned that its phonons hadn't converged with their meshes.", "Its lattice has imaginary harmonic phonons at 295 K in r²SCAN, PBEsol, RPBE and r²SCAN with spin–orbit coupling, of up to 17i meV. Whether the real crystal keeps this structure wasn't calculated."]}, "run_times": ["r²SCAN relaxation of the crystal, with a search for lower electronic states, in the DFT code (8 atoms): 46 s on 16 vCPUs (AMD EPYC).", "PBEsol relaxation of the crystal, with a search for lower electronic states, in the DFT code (8 atoms): 31 s on 32 vCPUs (AMD EPYC).", "RPBE relaxation of the crystal, with a search for lower electronic states, in the DFT code (8 atoms): 36 s on 32 vCPUs (Intel Xeon).", "r²SCAN phonons and phonon-limited resistivity, in the DFT code, 3 runs (8 atoms): 503 to 3,211 s each on 32 vCPUs (AMD EPYC).", "PBEsol phonons and phonon-limited resistivity, in the DFT code, 2 runs (8 atoms): 431 to 625 s each on 32 vCPUs (AMD EPYC).", "RPBE phonons and phonon-limited resistivity, in the DFT code, 2 runs (8 atoms): 553 to 616 s each on 32 vCPUs (AMD EPYC).", "r²SCAN with spin–orbit coupling phonons and phonon-limited resistivity, in the DFT code, 2 runs (8 atoms): 2,030 to 4,672 s each on 32 vCPUs (AMD EPYC, Intel Xeon)."]}